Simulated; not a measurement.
{"formula": "C6H15CdN9O3", "space_group": "Cc", "property": "Bader charges", "method": {"name": "r²SCAN+rVV10, with Bader's analysis of the density", "program": "our DFT code", "known_error": "In our tests on over 100 crystals, our DFT code's and VASP's mean charges of an element differed by 0.01 e in the median, and by about 0.3 e at most, in perchlorates, where our DFT code's match a calculation with all the electrons."}, "notes": ["Sites are numbered by element in the order of the structure's list, and are given only where an element's atoms differ by 0.05 e or more.", "A Bader charge is not an oxidation state: in a salt it's usually smaller, and in an alloy it also counts how the atoms share the space.", "Our own script averages the atoms' charges, and gives any maximum of the density on a bond between two like atoms of a non-metal or metalloid to those atoms.", "The remaining notes are on the crystal's structure and ground state.", "In a crystal of molecules, the gap in r²SCAN+rVV10 was typically 35 to 45% narrower than by G₀W₀ in our tests."], "structure": {"cell": {"a": 13.029, "b": 7.566, "c": 12.29, "beta": 98.97}, "sites": [["Cd", "4a", 0.008, 0.1494, -0.0029], ["C", "4a", 0.0014, 0.5074, 0.8098], ["C", "4a", 0.0639, 0.463, 0.4202], ["C", "4a", 0.3038, 0.3566, 0.3102], ["C", "4a", 0.3045, 0.4423, 0.81], ["C", "4a", 0.3341, 0.3545, 0.9185], ["C", "4a", 0.3979, 0.0858, 0.3112], ["O", "4a", 0.1158, 0.0206, 0.8716], ["O", "4a", 0.1224, 0.0159, 0.1431], ["O", "4a", 0.3747, 0.2052, 0.5846], ["N", "4a", 0.0807, 0.4189, 0.0025], ["N", "4a", 0.1121, 0.3129, 0.4525], ["N", "4a", 0.1402, 0.4983, 0.0866], ["N", "4a", 0.1591, 0.3411, 0.5563], ["N", "4a", 0.2929, 0.2038, 0.9474], ["N", "4a", 0.3459, 0.1622, 0.0465], ["N", "4a", 0.4156, 0.2829, 0.0779], ["N", "4a", 0.4094, 0.406, 0.9988], ["N", "4a", 0.4085, 0.2784, 0.3248], ["H", "4a", 0.0468, 0.4334, 0.7571], ["H", "4a", 0.114, 0.0117, 0.2211], ["H", "4a", 0.1203, 0.1041, 0.3984], ["H", "4a", 0.1352, 0.1064, 0.6241], ["H", "4a", 0.1843, 0.0787, 0.8966], ["H", "4a", 0.2273, 0.3959, 0.7743], ["H", "4a", 0.2649, 0.3072, 0.3764], ["H", "4a", 0.2589, 0.312, 0.2321], ["H", "4a", 0.305, 0.2546, 0.5808], ["H", "4a", 0.3645, 0.0763, 0.5772], ["H", "4a", 0.346, 0.0562, 0.2345], ["H", "4a", 0.3565, 0.3956, 0.7538], ["H", "4a", 0.3606, 0.0362, 0.3784], ["H", "4a", 0.4443, 0.323, 0.2618], ["H", "4a", 0.4867, 0.1359, 0.77]], "relaxed_in": "r²SCAN+rVV10", "starting_structure": "a measured one from the Crystallography Open Database"}, "values": {"mean_charges_e": {"Cd": 1.34, "C": 0.47, "O": -1.25, "N": -0.55, "H": 0.3}, "charges_of_unlike_sites_e": {"C1": 0.03, "C2": 1.04, "C3": 0.33, "C4": 0.03, "C5": 1.04, "C6": 0.33, "O1": -1.28, "O2": -1.23, "O3": -1.25, "N1": -0.79, "N2": -0.79, "N3": -0.11, "N4": -0.22, "N5": -0.78, "N6": -0.18, "N7": -0.14, "N8": -0.81, "N9": -1.11, "H1": 0.06, "H2": 0.63, "H3": 0.63, "H4": 0.61, "H5": 0.63, "H6": 0.06, "H7": 0.04, "H8": 0.06, "H9": 0.61, "H10": 0.62, "H11": 0.05, "H12": 0.05, "H13": 0.04, "H14": 0.41, "H15": 0.06}, "mean_basin_volumes_Å3": {"Cd": 15.7, "C": 7.7, "O": 19.2, "N": 12.6, "H": 4.3}}, "ground_state": {"method": "r²SCAN+rVV10", "program": "our DFT code", "energy_above_hull_meV_per_atom": 181, "magnetic_order": "none"}, "notes_on_the_results": {"notes": ["The remaining notes are on the crystal's structure and ground state.", "Its volume ends 8% smaller than in the measured structure from which it began. The calculation leaves out thermal and zero-point expansion."]}, "run_times": {"this_property": ["Our DFT code, r²SCAN+rVV10 single point with Bader charges (68 atoms, 75 k-points): 31 s on 16 vCPUs (AMD EPYC)."]}}